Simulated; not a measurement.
{"formula": "Sr3Sn2", "space_group": "P4/mbm", "property": "plasma frequency and Fermi velocity", "method": {"name": "r²SCAN", "program": "The DFT code and BoltzTraP2 26.3.1", "known_error": "In our tests on 28 metals, its plasma frequencies missed the measured ones by 13% in the median and were mostly too high, most of all in the magnets Fe and FeSn, at 1.7 and 2.6 times the measured."}, "notes": ["BoltzTraP2 interpolated the bands from 74 irreducible k-points. The sums over the Fermi surface are at 300 K, without spin–orbit coupling. The plasma frequency is Drude's, unscreened. All electrons are taken to have one mean free path λ, which isn't calculated. Correlations that make electrons heavier are left out.", "These are the figures of the magnetic order that is given, and can change much with that order."], "caution": "The crystal's structure or ground state is in some doubt; see the notes after the results.", "values": {"plasma_frequency_eV": 1.9, "rms_fermi_velocity_1e5_m_per_s": 2.93, "resistivity_times_mean_free_path_1e-16_ohm_m2": 48.3, "lowest_plasma_frequency_eV": 1.11, "highest_plasma_frequency_eV": 2.9, "resistivity_times_mean_free_path_along_best_axis_1e-16_ohm_m2": 25.3, "resistivity_times_mean_free_path_along_worst_axis_1e-16_ohm_m2": 88.9, "spin_polarisation_of_current_percent": -3}, "structure": {"cell": {"a": 8.767, "c": 4.854}, "sites": [["Sr", "2a", 0, 0, 0], ["Sr", "4h", 0.1708, 0.6708, 0.5], ["Sn", "4g", 0.3813, 0.8813, 0]], "relaxed_in": "r²SCAN", "starting_structure": "a calculated one from the Alexandria database"}, "ground_state": {"method": "r²SCAN", "program": "dft", "energy_above_hull_meV_per_atom": 73, "magnetic_order": "ferromagnetic", "kind_of_order_is_decided_in_this_method": false}, "notes_on_the_results": {"notes": ["The plasma frequency is 1.11 eV in the ab plane and 2.90 along c, with a root mean square of 1.90.", "The resistivity times λ is 88.9 × 10⁻¹⁶ Ω m² in the ab plane and 25.3 along c, with a harmonic mean of 48.3.", "The mean plasma frequency is 1.33 eV for the majority spin and 1.36 eV for the minority spin, which add in squares. In these sums the two spins have 0.51 and 0.09 states per eV and atom, with root-mean-square velocities of 2.21 and 5.56 × 10⁵ m/s. With one relaxation time, the current's spin polarisation is 3%, in favour of the minority spin.", "The remaining notes are on the crystal's structure and ground state.", "Another structure of this formula, one built by analogy with a form of Ba₃Sn₂, in space group P4_32_12, lies 46 meV per atom below the crystal.", "The magnetic order is undecided, since a rougher run with opposed spins, which are slight within the atomic spheres, ended near or below parallel spins and wasn't followed up. DFT often gives a metal weak moments that the real one lacks, so this one's may not be real."]}, "run_times": {"this_property": ["r²SCAN single point with band energies, 3 runs (10 atoms, 250 k-points, spin-polarised): from 17 s (bands at 33 k-points) to 52 s (bands at 320 k-points) on 16 vCPUs, summing to 1.8 min.", "BoltzTraP2, band interpolation and Boltzmann transport, 2 runs (10 atoms, 10 bands): 3 s (33 irreducible k-points) and 3 s (74 irreducible k-points) on 4 vCPUs (Intel Xeon).", "Together these used 28 vCPU-minutes."]}}